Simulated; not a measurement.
{"formula": "YMoN3", "space_group": "Cmcm", "property": "phonon spectrum", "method": {"name": "harmonic phonons by finite displacements in r²SCAN", "program": "The DFT code for the forces and phonopy 4.13 for the interpolation, with our own scripts for the force constants and sums", "known_error": "In our tests of r²SCAN on insulators without moments, the highest optical frequency at Γ, without any longitudinal shift, was typically 1.3% from the measured one (91 crystals) and the entropy at 298 K 1.2% (62), with nine in ten within about 6 and 4%, but one soft polar mode was 30% too low."}, "notes": ["The force constants are from frozen waves at 6 distinct wavevectors, on a superlattice that is at least 6 Å across.", "The LO–TO splitting is from Born charges and ε∞ found by perturbation theory with r²SCAN.", "The optical frequencies at Γ are without the shift of the longitudinal modes.", "The sums over the modes are given whether or not the crystal survives to each temperature, and leave out anharmonicity and thermal expansion.", "An instability between the calculated wavevectors could be missed, as could a weak one to a uniform strain.", "The Debye temperature is that of a Debye spectrum with the same mean frequency, and can lie far from the usual one, which rests on the sound waves.", "The dispersion's lines are in the reciprocal axes of the conventional cell, and run from Γ up to the wave that doubles the primitive cell. A point with * is interpolated, which is least sure for the lowest branches, and can make a real mode imaginary. At ζ = 0 the longitudinal modes have their shift for that direction. On a superlattice under 10 Å across, a low mode with * can be off by half or more, as one was in our test of HfVGe. Here the interpolation may well make the lowest modes too soft.", "Wavevectors q are in the reciprocal axes of the conventional cell. After ≡ comes the shortest equivalent one."], "caution": "Some of these results are doubtful; see the notes after them.", "values": {"has_imaginary_modes": false, "highest_frequency_cm-1": 959, "optical_frequencies_at_gamma_cm-1": [94, 128, 137, 149, 149, 156, 190, 207, 233, 267, 277, 291, 384, 411, 412, 430, 431, 469, 470, 502, 514, 612, 634, 679, 780, 923, 940], "highest_longitudinal_frequency_at_gamma_cm-1": 954, "frequencies_at_zone_boundary_cm-1": {"q = (1, 0, 0) ≡ (0, 1, 0)": [67, 72, 76, 82, 123, 128, 166, 175, 176, 182, 199, 249, 252, 289, 328, 386, 390, 406, 429, 439, 479, 494, 496, 516, 616, 667, 686, 774, 935, 959], "q = (0, 0, 1/2)": [82, 82, 95, 95, 133, 133, 163, 163, 171, 171, 225, 225, 296, 296, 369, 369, 384, 384, 440, 440, 461, 461, 514, 514, 613, 613, 878, 878, 912, 912], "q = (1, 0, 1/2) ≡ (0, 1, 1/2)": [107, 107, 115, 115, 127, 127, 154, 154, 190, 190, 221, 221, 305, 305, 382, 382, 391, 391, 444, 444, 451, 451, 513, 513, 608, 608, 852, 852, 915, 915], "q = (1/2, 1/2, 1/2)": [112, 112, 129, 129, 179, 179, 198, 198, 244, 244, 256, 256, 305, 305, 329, 329, 420, 420, 469, 469, 480, 480, 547, 547, 642, 642, 772, 772, 914, 914], "q = (1/2, 1/2, 0)": [119, 124, 124, 128, 173, 192, 194, 216, 236, 259, 262, 264, 267, 282, 290, 348, 424, 429, 442, 449, 488, 502, 541, 562, 613, 678, 755, 762, 912, 912]}, "dispersion_cm-1": {"(ζ, 0, 0)": {"ζ = 0": [0, 0, 0, 94, 128, 137, 149, 149, 159, 190, 207, 233, 267, 277, 291, 384, 412, 419, 430, 431, 469, 470, 502, 612, 634, 679, 780, 813, 923, 940], "ζ = 1/2*": [116, 120, 124, 135, 173, 195, 196, 213, 237, 255, 263, 264, 275, 282, 283, 350, 423, 427, 448, 450, 472, 515, 548, 551, 615, 677, 755, 761, 912, 912], "ζ = 1": [67, 72, 76, 82, 123, 128, 166, 175, 176, 182, 199, 249, 252, 289, 328, 386, 390, 406, 429, 439, 479, 494, 496, 516, 616, 667, 686, 774, 935, 959]}, "(0, ζ, 0)": {"ζ = 0": [0, 0, 0, 94, 128, 137, 149, 149, 156, 190, 207, 267, 277, 291, 293, 384, 411, 412, 430, 431, 469, 502, 515, 517, 612, 666, 679, 780, 940, 954], "ζ = 1/2*": [37, 43, 79, 92, 104, 137, 161, 163, 164, 188, 198, 254, 277, 288, 307, 385, 396, 420, 429, 429, 472, 498, 508, 515, 614, 666, 682, 777, 937, 957], "ζ = 1": [67, 72, 76, 82, 123, 128, 166, 175, 176, 182, 199, 249, 252, 289, 328, 386, 390, 406, 429, 439, 479, 494, 496, 516, 616, 667, 686, 774, 935, 959]}, "(0, 0, ζ)": {"ζ = 0": [0, 0, 0, 94, 128, 137, 149, 156, 176, 190, 207, 233, 277, 279, 305, 384, 411, 412, 430, 431, 469, 470, 502, 515, 612, 634, 780, 896, 923, 940], "ζ = 1/4*": [42, 51, 96, 103, 121, 138, 144, 149, 179, 193, 212, 229, 285, 289, 327, 380, 399, 409, 426, 438, 465, 467, 506, 516, 611, 624, 816, 899, 920, 926], "ζ = 1/2": [82, 82, 95, 95, 133, 133, 163, 163, 171, 171, 225, 225, 296, 296, 369, 369, 384, 384, 440, 440, 461, 461, 514, 514, 613, 613, 878, 878, 912, 912]}}, "density_of_states": {"bin_width_cm-1": 50, "percent_of_modes": [0, 4, 12, 13, 9, 9, 4, 4, 10, 8, 3, 5, 4, 2, 1, 4, 2, 0, 7, 0]}, "mean_frequency_cm-1": 391, "mean_frequency_by_element_cm-1": {"Y": 171, "Mo": 270, "N": 504}, "debye_temperature_of_the_mean_frequency_K": 749, "widest_gap_cm-1": 0, "zero_point_energy_meV_per_atom": 72.6, "vibrational_free_energy_meV_per_atom": {"50 K": 73, "100 K": 71, "200 K": 63, "298 K": 47, "600 K": -35, "1000 K": -198}, "vibrational_entropy_J_per_K_mol_atoms": {"50 K": 1.0, "100 K": 4.3, "200 K": 11.8, "298 K": 18.4, "600 K": 33.0, "1000 K": 45.0}, "isochoric_heat_capacity_J_per_K_mol_atoms": {"50 K": 2.5, "100 K": 7.5, "200 K": 14.4, "298 K": 18.3, "600 K": 22.7, "1000 K": 24.1}, "isochoric_specific_heat_at_298_K_J_per_g_K": 0.404, "mean_on_site_force_constant_N_per_m": {"Y": 181, "Mo": 631, "N": 249}, "rms_displacement_along_one_axis_at_298_K_Å": null, "rms_displacement_along_one_axis_at_0_K_Å": null, "rms_displacement_by_axis_at_298_K_Å": null}, "structure": {"cell": {"a": 3.435, "b": 13.099, "c": 6.018}, "sites": [["Y", "4c", 0, 0.1839, 0.25], ["Mo", "4c", 0, 0.4283, 0.25], ["N", "4c", 0, 0.9964, 0.25], ["N", "8f", 0, 0.3401, 0.0191]], "relaxed_in": "r²SCAN", "starting_structure": "a calculated one from the Alexandria database"}, "ground_state": {"method": "r²SCAN", "program": "dft", "energy_above_hull_meV_per_atom": 16, "magnetic_order": "none"}, "notes_on_the_results": {"notes": ["No mode is imaginary at the wavevectors that were calculated. Between them the interpolation dips to 16i cm⁻¹ in a few modes, which is probably its own error.", "The zone's boundary is listed only where a wave doubles the cell. The softest mode there has 65% of its kinetic energy on Y, 18% on Mo and 17% on N, and moves the atoms mostly along c.", "The spectrum has no gap wider than 6 cm⁻¹.", "The displacements are unsettled and may be far off, and the sums at 50 to 200 K are less sure than the rest, since they rest on the longest waves, which the interpolation makes too soft.", "The remaining notes are on the crystal's structure and ground state.", "The crystal lies 16 meV per atom above another structure of this formula, one from the Materials Project in space group C2/c.", "At its size, the gap in r²SCAN is typically 20 to 40% too narrow, by our tests, and can be under half the real one."]}, "run_times": {"this_property": ["r²SCAN single point (10 atoms, 384 k-points): 16 s on 4 vCPUs (AMD EPYC).", "r²SCAN single point, 42 runs: from 8 s (10 atoms, 384 k-points) to 28 s (20 atoms, 192 k-points) on 16 vCPUs (AMD EPYC), summing to 14 min.", "r²SCAN DFPT permittivity and Born charges with their ground state (10 atoms, 162 k-points, further k-points of its own for the field's response): 20 s on 16 vCPUs (AMD EPYC).", "phonopy, phonon spectrum and thermal properties from given force constants (10 atoms): 4 s on 4 vCPUs (AMD EPYC).", "phonopy, phonon density of states from given force constants (10 atoms): 2 s on 4 vCPUs (AMD EPYC).", "phonopy, phonon dispersion from given force constants (10 atoms): 2 s on 4 vCPUs (AMD EPYC).", "Together these used 3.7 vCPU-hours."]}}